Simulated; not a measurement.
{"formula": "Ba5Ga2", "space_group": "Ibam", "property": "magnetic moments under pressure", "method": {"name": "r²SCAN, from cells of slightly less and more volume with the shape and atoms relaxed, at 0 K", "program": "dft", "known_error": "In our tests of r²SCAN on three strongly magnetic metals, the net moment's fall with pressure was within 12% of the measured one in two of them, but three times too small in YFe₂, and in 29 crystals whose d ln m/d ln V was 1 or more, another meta-GGA found no magnetic order in half, and typically differed by a factor of two in the rest."}, "caution": "Some of these results are doubtful; see the notes after them.", "values": {"log_moment_slope_with_log_volume": 7.95, "hydrostatic_bulk_modulus_GPa": 14.3}, "structure": {"cell": {"a": 8.409, "b": 17.41, "c": 8.027}, "sites": [["Ba", "4a", 0, 0, 0.25], ["Ba", "8g", 0, 0.2299, 0.25], ["Ba", "8j", 0.1392, 0.4178, 0], ["Ga", "8j", 0.2501, 0.1194, 0]], "relaxed_in": "r²SCAN", "starting_structure": "a calculated one from the Alexandria database"}, "ground_state": {"method": "r²SCAN", "program": "dft", "energy_above_hull_meV_per_atom": 22, "magnetic_order": "ferrimagnetic", "kind_of_order_is_decided_in_this_method": false}, "notes_on_the_results": {"notes": ["With 2% less and more volume (steps of 0.02 in ln V), and the shape and atoms relaxed, in the same magnetic order, the pressure changes by +0.30 and −0.27 GPa, which is a bulk modulus of 14.3 GPa. Each 1% of volume changes a by 0.23%, b by 0.47% and c by 0.30%.", "The integral of the spin density's size, which is 0.17 μB per atom, changes by −17.26% when squeezed and by +14.55% when stretched, so d ln m/d ln V is 7.95. The net moment changes by −0.001 and 0.000 μB per formula unit.", "Its elastic constants didn't settle whether the structure is mechanically stable, and these results are for it with its symmetry kept.", "The remaining notes are on the crystal's structure and ground state.", "The magnetic order is undecided, since the lowest states are too close to rank with confidence. DFT often gives a metal weak moments that the real one lacks, so this one's may not be real."]}, "run_times": {"this_property": ["r²SCAN relaxation in a fixed cell, 8 runs (14 atoms, 147 k-points, spin-polarised): from 71 s (1 step) to 3.7 min (4 steps) on 16 vCPUs (Intel Xeon), summing to 20 min."]}}